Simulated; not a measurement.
{"title": "an adsorbed IrF₃ taking F from the terrace, and leaving as IrF₄, on Ir(111) with 4 F on the cell's terrace", "sort": "a metal adatom's uptake of a ligand, and its desorption", "process": "chemical etching, by neutral molecules or atoms in a vacuum, with no ions, light or solvent", "equation": "*IrF₃ + *F → IrF₄(g)", "notation": "A star marks an atom or group that is bound to the metal, and (g) one molecule in the gas. The adatom is written with every ligand that touches it, whether or not that also touches the terrace.", "surface": "Ir(111), with one Ir adatom as *IrF₃, and 4 further F on the terrace in each cell (3.9 per nm²). A learned potential relaxed 240 arrangements, and DFT 3 of the lowest that have just those ligands on the adatom, a further F near it and a whole terrace. The lowest that kept those ligands and the terrace in DFT began the search for paths. But the energies count from a form that r²SCAN+rVV10 puts about 0.20 eV lower. It came from a later check, which compared the minima that DFT had already met with any new ones that a learned potential proposed and DFT relaxed, with the further F at any distance. Another may be lower still.", "series": [{"series": "A metal's adatom takes a ligand from the terrace and desorbs (the element that it takes: F; the atoms of that element that it already has: 3; its other ligands, which are O atoms: 0; the atoms of that element on the cell's terrace: 4)", "what_changes": "the metal and its face", "here": "Ir on Ir(111)"}, {"series": "A metal's adatom takes a ligand from the terrace and desorbs (the metal and its face: Ir on Ir(111); the atoms of that element that it already has: 3; its other ligands, which are O atoms: 0; the atoms of that element on the cell's terrace: 4)", "what_changes": "the element that it takes", "here": "F"}, {"series": "A metal's adatom takes a ligand from the terrace and desorbs (the metal and its face: Ir on Ir(111); the element that it takes: F; its other ligands, which are O atoms: 0; the atoms of that element on the cell's terrace: 4)", "what_changes": "the atoms of that element that it already has", "here": 3}, {"series": "A metal's adatom takes a ligand from the terrace and desorbs (the metal and its face: Ir on Ir(111); the element that it takes: F; the atoms of that element that it already has: 3; its other ligands, which are O atoms: 0)", "what_changes": "the atoms of that element on the cell's terrace", "here": 4}], "method": {"slab": "The slab was cut from the bulk crystal, with 4 atomic layers. The lowest 2 are held at the bulk's places. For this record DFT relaxed all but the 32 held atoms of the slab's 72 (Ir₆₅F₇), in a periodic cell of 10.84 by 10.84 Å at 120° (1.02 nm²) that is 22.5 Å high.", "dft": "Plane-wave PAW DFT, with a cutoff of 570 eV (around which the plane waves fade out), a 3×3 mesh of k-points shifted from Γ by 0.5 and 0.5 of a step, Gaussian smearing of 0.2 eV and a dipole correction. Each gas is one molecule in a box, at the same cutoff. Structures were converged on r²SCAN+rVV10's own forces, to 0.03 eV/Å unless a doubt says otherwise, by our optimiser, in which a learned potential only chooses the next point. Each energy is then a single point with a search for lower electronic states, magnetic ones included. The values in rev-vdW-DF2 and RPBE are such single points on r²SCAN+rVV10's structures, and not those methods' own minima or saddles. RPBE has no dispersion term, so can put a state that dispersion binds, as it does a large adsorbed molecule, far too high.", "search": "Paths were searched with the potential PET-MAD (PET-MAD-S 1.6, learned from r²SCAN without spin), with D3(BJ) added. From 4 choices of reacting atoms it relaxed 395 poses with the bonds half made, tried to climb from 17 of them to saddles, and drove the bonds from 40 other starts, and found 45 paths, repeats included. The choices were of these sorts: with F pulled along the terrace; with F pulled off the terrace. 4 of the lowest paths were then tried in DFT. Each saddle has a negative curvature in DFT, and was followed down on both sides. A lower path, or another reaction altogether, may exist. Beside those counts, a second search from 48 new starts, with another learned potential, offered DFT one further path. A further search with the first potential set a terrace's F down all around the group, and pulled it in from 5 places where it came to rest. That gave no path, or none that looked clearly better, for DFT to follow. The path from those searches leaves out a move of over 1 Å on the terrace. So a learned potential tried 258 hops, turns and uptakes, in search of a whole route, with any minima that the terrace's symmetry or an exchange of like atoms relates taken as one. DFT sized 1 route, by a few steps of relaxation at new minima, and across the proposed modes of new saddles. The record gives the best that DFT then followed, with each saddle converged and followed down on both sides. Not every saddle's vibrations were calculated, and at those without, only a few directions were tested for a second negative curvature.", "zero_point_terms": "They are harmonic, from the vibrations of 8 atoms at and around the reacting bonds, with all the others held.", "warnings": "The optimiser's points go through the program's interface for dynamics, which can warn of a trajectory's energy whenever the search jumps to an unrelated structure. A real change of electronic state at a given structure shows against its single point, and is then listed as a doubt."}, "known_errors": ["This sort of step hasn't been checked against measurements. In a related check of 14 measured bonds of H, O, Cl and I atoms to metals, r²SCAN+rVV10 overbound by a mean 12% (28% in the four with a halogen), where RPBE erred by 5%.", "In 25 such steps whose site and path were searched again, from other seeds and harder, the barrier moved by a mean 0.09 eV (16%). It fell by 0.1 to 0.2 eV in four, and rose by 0.1 to 0.5 eV in six. ", "Energies are electronic ones, extrapolated to no smearing, with no zero-point, thermal or entropy terms and no spin–orbit coupling. They hold for this slab and coverage, and the slab's size wasn't varied for this case.", "The adatom stands for one that a step edge, an ion or earlier etching has supplied, and the cost of making it isn't included. Real metals often etch through a thicker reacted layer, or as dimers and trimers, which weren't calculated.", "In tests on other adsorbates, a slab of six planes bound them more strongly than this one, by a mean 0.11 eV in r²SCAN+rVV10 (5% for CO)."], "doubts": ["The leaving molecule has an open shell, for which semilocal DFT without spin–orbit coupling is less sure. That bears only on the energies to the gas.", "Some of these results are doubtful; see the notes after them."], "reacting_bonds": {"mechanism_searched": "The adatom binds one more F, which may also stay bound to the terrace. The path ends at the adsorbed IrF₄, if that has a minimum, and the desorption is then given only as an energy.", "bonds_to_form": ["Ir65–F70"], "bonds_free_to_break_or_stay": ["Ir49–F70"]}, "outcome": "Two saddles were found on the path. The step's largest rise is from the surface before the step to the products apart. At the path's end the new ligand is on 1 terrace atom.", "values": [{"quantity": "barrier", "definition": "The energy of saddle 2 less that of the surface before the step. It's the path's largest rise from a minimum to a later saddle.", "eV": {"r²SCAN+rVV10": 0.87, "rev-vdW-DF2": 0.89, "RPBE": 0.9}, "agreement": "The slab's 2 methods with dispersion span 0.02 eV, or 2% of r²SCAN+rVV10's value.", "zero_point_term_to_add_eV": {"r²SCAN+rVV10": -0.02}}, {"quantity": "reverse barrier", "definition": "The energy of saddle 2 less that of the path's end. It's the largest such rise on the way back from the path's end, from a minimum that has the new bond, and before any clearly lower one that lacks it.", "eV": {"r²SCAN+rVV10": 0.29, "rev-vdW-DF2": 0.29, "RPBE": 0.25}, "agreement": "The slab's 2 methods with dispersion span 0.00 eV, or 0% of r²SCAN+rVV10's value.", "zero_point_term_to_add_eV": {"r²SCAN+rVV10": -0.01}}, {"quantity": "largest rise", "definition": "Each method's own largest rise from one state to a later one, between the reactants and the products, among the states that it calculated. In r²SCAN+rVV10 it's from the surface before the step to the products apart.", "eV": {"r²SCAN+rVV10": 3.37, "rev-vdW-DF2": 3.01, "RPBE": 1.45}, "agreement": "The slab's 2 methods with dispersion span 0.36 eV, or 11% of r²SCAN+rVV10's value.", "zero_point_term_to_add_eV": {"r²SCAN+rVV10": -0.01}}, {"quantity": "reaction energy", "definition": "The energy of the products apart less that of the surface before the step. It's negative where the step releases energy. The surface after is the lowest of 3 relaxed forms.", "eV": {"r²SCAN+rVV10": 3.37, "rev-vdW-DF2": 3.01, "RPBE": 1.45}, "agreement": "The slab's 2 methods with dispersion agree on the sign, and span 0.36 eV, or 11% of r²SCAN+rVV10's value. RPBE, without dispersion, has the same sign as r²SCAN+rVV10.", "zero_point_term_to_add_eV": {"r²SCAN+rVV10": -0.01}}, {"quantity": "reaction energy before anything leaves", "definition": "The energy of the path's end less that of the surface before the step. The path's end may not be the adsorbed product's lowest form.", "eV": {"r²SCAN+rVV10": 0.58, "rev-vdW-DF2": 0.6, "RPBE": 0.65}, "agreement": "The slab's 2 methods with dispersion agree on the sign, and span 0.02 eV, or 3% of r²SCAN+rVV10's value. RPBE, without dispersion, has the same sign as r²SCAN+rVV10.", "zero_point_term_to_add_eV": {"r²SCAN+rVV10": -0.01}}, {"quantity": "desorption energy of what leaves", "definition": "The energy of the products apart less that of the path's end. It includes the surface's relaxation afterwards, and no barrier to it was searched for. The path's end may not be the adsorbed product's lowest form.", "eV": {"r²SCAN+rVV10": 2.79, "rev-vdW-DF2": 2.41, "RPBE": 0.8}, "agreement": "The slab's 2 methods with dispersion agree on the sign, and span 0.38 eV, or 14% of r²SCAN+rVV10's value. RPBE, without dispersion, has the same sign as r²SCAN+rVV10.", "zero_point_term_to_add_eV": {"r²SCAN+rVV10": -0.01}}], "rate_constants": {"about": "log₁₀ of rates in s⁻¹ over one saddle at one site, by harmonic transition-state theory. Each takes its method's energies, and r²SCAN+rVV10's quantum vibrations of the atoms that the zero-point terms cover, with those under 50 cm⁻¹ raised to that. The spread is that of the methods with dispersion. It isn't the whole error, since tunnelling, other paths, anharmonic motion and the other atoms' entropy are left out. None is given where a barrier is too low for the theory, or from a molecule that the method binds by under 3kT. They haven't been checked against measurements, and aren't rates of growth or etching.", "tables": [{"of": "From the surface before the step over saddle 2. The products lie above this saddle, so the whole step can be far slower.", "rates": [{"celsius": 25, "log10_per_second": {"r²SCAN+rVV10": -2.1, "rev-vdW-DF2": -2.4, "RPBE": -2.5}, "spread_in_decades": 0.3}, {"celsius": 250, "log10_per_second": {"r²SCAN+rVV10": 4.2, "rev-vdW-DF2": 4.0, "RPBE": 3.9}, "spread_in_decades": 0.2}, {"celsius": 600, "log10_per_second": {"r²SCAN+rVV10": 7.5, "rev-vdW-DF2": 7.4, "RPBE": 7.4}, "spread_in_decades": 0.1}]}, {"of": "Backwards from the path's end over saddle 2.", "rates": [{"celsius": 25, "log10_per_second": {"r²SCAN+rVV10": 7.5, "rev-vdW-DF2": 7.6, "RPBE": 8.3}, "spread_in_decades": 0.1}, {"celsius": 250, "log10_per_second": {"r²SCAN+rVV10": 9.6, "rev-vdW-DF2": 9.7, "RPBE": 10.1}, "spread_in_decades": 0.1}, {"celsius": 600, "log10_per_second": {"r²SCAN+rVV10": 10.8, "rev-vdW-DF2": 10.8, "RPBE": 11.0}, "spread_in_decades": 0.0}]}]}, "notes": ["Where two minima follow each other on the path, the saddle between them wasn't located. They can differ in conformation or in bonding.", "In the surface after the step the other adsorbed F atoms are in the lowest arrangement that was relaxed for this record, so the energies to the gas include their rearranging.", "A separate search found no form of the adsorbed product that lies more than 0.05 eV below the path's end in r²SCAN+rVV10."], "states": {"about": "All of these are r²SCAN+rVV10's, unless a key names another method. An atom's number is its place in the cell, and a bonded neighbour is any atom within about 1.3 times the sum of the covalent radii, which at a saddle can be a mere contact. Energies count from the surface before the step, with any arriving gas far away. An imaginary wavenumber is from DFT's curvature along a direction that the optimiser's model gave, so its size is a lower limit. Atoms' moments are Hirshfeld's. Where a molecule has no bound empty level, its LUMO is a state of its box. A d band's centre is taken from 10 eV below the Fermi level to 5 eV above. The dipole is the whole cell's, and is positive where its positive end is on top.", "in_order": [{"state": "the surface before the step", "is": "a minimum", "energy_eV": 0.0, "lengths_Å": {"Ir65–F70": 3.61, "Ir49–F70": 3.25}, "bonded_neighbours_Å": {"Ir49": "10 Ir at 2.46 to 2.81", "Ir65": "F66 1.87, F67 1.99, F68 2.01, Ir52 2.46, Ir49 2.46", "F70": "Ir54 1.91"}, "bader_charges_e": {"Ir49": -0.02, "Ir65": 1.14, "F70": -0.54}, "moments_muB": {"cell": 0.57, "Ir49": 0.06, "Ir65": 0.33, "F70": 0.0}, "work_function_eV": 7.19, "d_band_centres_from_the_fermi_level_eV": {"Ir49": -2.69, "Ir65": -2.02}, "dipole_e_Å": -0.86}, {"state": "the path's start", "is": "a minimum", "energy_eV": 0.0, "lengths_Å": {"Ir65–F70": 3.61, "Ir49–F70": 3.25}}, {"state": "saddle 1", "is": "a saddle", "energy_eV": 0.38, "lengths_Å": {"Ir65–F70": 3.71, "Ir49–F70": 2.97}, "angles_deg": {"Ir49–F70–Ir65": 41}, "imaginary_wavenumber_per_cm": 107, "bonded_neighbours_Å": {"Ir49": "10 Ir at 2.46 to 2.77", "Ir65": "F66 1.87, F67 1.99, F68 2.01, Ir49 2.46, Ir52 2.47", "F70": "Ir50 2.04"}, "bader_charges_e": {"Ir49": -0.01, "Ir65": 1.13, "F70": -0.59}, "moments_muB": {"cell": 0.54, "Ir49": 0.06, "Ir65": 0.32, "F70": 0.0}, "work_function_eV": 7.16, "dipole_e_Å": -0.85, "other_bonds_since_the_reactants": "Ir50–F70 formed, and Ir54–F70 parted"}, {"state": "intermediate 1", "is": "a minimum", "energy_eV": 0.19, "lengths_Å": {"Ir65–F70": 4.1, "Ir49–F70": 3.31}, "other_bonds_since_the_reactants": "Ir50–F70 formed, and Ir54–F70 parted"}, {"state": "intermediate 2", "is": "a minimum", "energy_eV": 0.88, "lengths_Å": {"Ir65–F70": 2.37, "Ir49–F70": 2.07}, "other_bonds_since_the_reactants": "Ir54–F70 parted"}, {"state": "saddle 2", "is": "a saddle", "energy_eV": 0.87, "lengths_Å": {"Ir65–F70": 2.13, "Ir49–F70": 2.12}, "angles_deg": {"Ir49–F70–Ir65": 76}, "imaginary_wavenumber_per_cm": 68, "bonded_neighbours_Å": {"Ir49": "F70 2.12, 10 Ir at 2.62 to 2.87", "Ir65": "F66 1.88, F67 2.00, F68 2.01, F70 2.13, Ir52 2.39, Ir49 2.62", "F70": "Ir49 2.12, Ir65 2.13"}, "bader_charges_e": {"Ir49": 0.14, "Ir65": 1.37, "F70": -0.58}, "moments_muB": {"cell": 0.76, "Ir49": 0.01, "Ir65": 0.6, "F70": 0.08}, "work_function_eV": 7.11, "dipole_e_Å": -0.82, "other_bonds_since_the_reactants": "Ir54–F70 parted"}, {"state": "the path's end", "is": "a minimum", "energy_eV": 0.58, "lengths_Å": {"Ir65–F70": 1.97, "Ir49–F70": 2.25}, "bonded_neighbours_Å": {"Ir49": "F70 2.25, 10 Ir at 2.66 to 2.76", "Ir65": "F66 1.89, F70 1.97, F68 2.01, F67 2.01, Ir52 2.54, Ir49 2.66", "F70": "Ir65 1.97, Ir49 2.25"}, "bader_charges_e": {"Ir49": 0.13, "Ir65": 1.37, "F70": -0.59}, "work_function_eV": 6.73, "dipole_e_Å": -0.61, "other_bonds_since_the_reactants": "Ir54–F70 parted"}, {"state": "the surface after the step", "is": "a minimum", "bonded_neighbours_Å": {"Ir49": "9 Ir at 2.67 to 2.71"}, "bader_charges_e": {"Ir49": -0.06}, "work_function_eV": 6.55, "dipole_e_Å": -0.5}, {"state": "the leaving gas", "is": "a molecule of IrF₄", "lengths_Å": {"Ir65–F70": 1.84}, "bonded_neighbours_Å": {"Ir65": "F67 1.84, F66 1.84, F68 1.84, F70 1.84", "F70": "Ir65 1.84"}, "bader_charges_e": {"Ir65": 2.04, "F70": -0.51}, "moments_muB": {"molecule": 3.0, "Ir65": 2.02, "F66": 0.24, "F67": 0.24, "F68": 0.24}, "homo_lumo_gap_eV": {"r²SCAN+rVV10": 1.8}}]}, "structures": {"about": "Positions in Å of the reacting groups and the atoms that hold them, with the vacuum along +z. The minima and saddles are r²SCAN+rVV10's. The slab is periodic in its plane, so two bonded atoms may be printed a cell apart.", "the path's start": "Ir49 -0.02 6.30 12.63; Ir50 -1.38 8.60 12.55; Ir52 1.43 3.90 12.62; Ir53 2.75 6.24 12.59; Ir54 1.32 8.62 12.61; Ir64 -1.40 3.94 12.60; Ir65 0.65 5.06 14.64; F66 0.74 5.10 16.51; F67 -1.10 4.10 14.68; F68 2.41 6.03 14.66; F70 1.25 8.61 14.53", "saddle 1": "Ir49 0.00 6.27 12.60; Ir50 -1.35 8.62 12.60; Ir52 1.43 3.90 12.62; Ir53 2.74 6.26 12.59; Ir54 1.32 8.63 12.57; Ir64 -1.40 3.93 12.60; Ir65 0.63 5.06 14.65; F66 0.70 5.13 16.51; F67 -1.11 4.09 14.69; F68 2.37 6.07 14.67; F70 -0.32 8.63 14.37", "saddle 2": "Ir49 -0.02 6.35 12.67; Ir50 -1.37 8.63 12.55; Ir52 1.43 3.87 12.61; Ir53 2.74 6.25 12.59; Ir54 1.31 8.64 12.55; Ir64 -1.40 3.94 12.60; Ir65 0.79 4.88 14.68; F66 1.19 4.25 16.41; F67 -1.01 3.99 14.67; F68 2.50 5.93 14.68; F70 -0.29 6.71 14.75", "the path's end": "Ir49 -0.02 6.27 12.63; Ir50 -1.36 8.62 12.55; Ir52 1.38 3.92 12.56; Ir53 2.75 6.26 12.59; Ir54 1.31 8.62 12.55; Ir64 -1.39 3.93 12.61; Ir65 0.79 4.96 14.80; F66 1.82 3.54 15.50; F67 -0.98 4.01 14.71; F68 2.50 6.01 14.72; F70 -0.32 6.59 14.84"}, "notes_on_the_results": {"doubts": ["Intermediate 2 lies 0.68 eV above intermediate 1. No path up to it was converged, so a higher saddle may lie there.", "The single point of intermediate 2 has a force of 0.31 eV/Å, where the run that made its structure had 0.01. That run had no spin, and the single point has moments.", "The single point of saddle 2 has a force of 0.36 eV/Å, where the run that made its structure had 0.03. That run had no spin, and the single point has moments."]}, "run_times": ["search for an adatom's site with the learned potential PET-MAD and D3(BJ), 2 runs (72 atoms): 403 to 440 s each on 16 vCPUs (Intel Xeon).", "r²SCAN+rVV10 relaxation, with the learned potential PET-MAD choosing the steps, 14 runs (67 to 72 atoms): 132 to 3,253 s each on 16 vCPUs (AMD EPYC, AMD EPYC 9755, Intel Xeon, Intel Xeon 6975P-C).", "r²SCAN+rVV10 single point, with a search for lower electronic states, 21 runs (67 to 72 atoms): 692 to 3,907 s each on 16 vCPUs (AMD EPYC, AMD EPYC 9755, Intel Xeon).", "r²SCAN+rVV10 relaxations of a molecule in the DFT code, from several shapes and spins (5 atoms): 1,435 s on 8 vCPUs (AMD EPYC).", "starts for a second search with the learned potential PET-MAD and D3(BJ), 2 runs (72 atoms): 163 to 253 s each on 8 vCPUs (AMD EPYC).", "searches for saddles and their ends with a learned potential, and not DFT, 7 runs (72 atoms): 9 to 88 s each on one shared H100.", "single points on a second search's paths with the learned potential PET-MAD and D3(BJ), 2 runs (72 atoms): 28 to 52 s each on 4 vCPUs (AMD EPYC).", "search for the step's paths with the learned potential PET-MAD and D3(BJ), 2 runs (72 atoms): 1,749 to 2,231 s each on 16 vCPUs (AMD EPYC).", "r²SCAN+rVV10 search for saddles and their ends in the DFT code, with the learned potential PET-MAD choosing the steps, 2 runs (72 atoms): 3,947 to 8,312 s each on 16 vCPUs (AMD EPYC, AMD EPYC 9755).", "relaxations with the learned potential PET-MAD and D3(BJ) (67 atoms): 308 s on 8 vCPUs (AMD EPYC).", "r²SCAN+rVV10 relaxation of a molecule in the DFT code, with the learned potential PET-MAD choosing the steps, 2 runs (5 atoms): 65 to 70 s each on 8 vCPUs (AMD EPYC).", "r²SCAN+rVV10 single point of a molecule in the DFT code, with a search for lower electronic states, 2 runs (5 atoms): 39 to 40 s each on 8 vCPUs (AMD EPYC).", "rev-vdW-DF2 single point of a molecule in the DFT code, with a search for lower electronic states (5 atoms): 52 s on 8 vCPUs (AMD EPYC).", "RPBE single point of a molecule in the DFT code, with a search for lower electronic states (5 atoms): 20 s on 8 vCPUs (AMD EPYC).", "rev-vdW-DF2 single point, with a search for lower electronic states, 2 runs (72 atoms): 381 to 754 s each on 16 vCPUs (AMD EPYC 9755, Intel Xeon 6975P-C).", "RPBE single point, with a search for lower electronic states, 2 runs (72 atoms): 500 to 799 s each on 16 vCPUs (AMD EPYC 9755).", "rev-vdW-DF2 single points on 3 structures in the DFT code, with a search for lower electronic states, 2 runs (72 atoms): 1,449 to 1,962 s each on 16 vCPUs (AMD EPYC, AMD EPYC 9755).", "RPBE single points on 3 structures in the DFT code, with a search for lower electronic states, 2 runs (72 atoms): 1,467 to 1,714 s each on 16 vCPUs (AMD EPYC, AMD EPYC 9755).", "r²SCAN+rVV10 force constants by finite differences in the DFT code, 6 runs (67 to 72 atoms): 997 to 4,152 s each on 16 vCPUs (AMD EPYC, AMD EPYC 9755).", "r²SCAN+rVV10 force constants by finite differences in the DFT code (5 atoms): 299 s on 8 vCPUs (AMD EPYC).", "search for paths from an adatom's other sides with the learned potential PET-MAD and D3(BJ) (72 atoms): 1,400 s on 16 vCPUs (AMD EPYC).", "relaxations with a learned potential, and not DFT (72 atoms): 1 s on one shared H100.", "r²SCAN+rVV10 rough relaxation of a proposed saddle across its mode in the DFT code, with the learned potential PET-MAD choosing the steps, 2 runs (72 atoms): 207 to 280 s each on 16 vCPUs (AMD EPYC 9755).", "r²SCAN+rVV10 rough relaxation of a proposed minimum in the DFT code, with the learned potential PET-MAD choosing the steps (72 atoms): 442 s on 16 vCPUs (AMD EPYC 9755)."]}